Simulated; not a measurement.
{"formula": "Ba8Bi4OF2", "space_group": "I4/mmm", "property": "Seebeck coefficient against doping and temperature", "of": {"carriers": "electrons"}, "method": {"name": "Boltzmann equation at a constant relaxation time, on r²SCAN's bands with spin–orbit coupling and without rVV10", "program": "The DFT code and BoltzTraP2 26.3.1", "known_error": "In our tests on six undoped semimetals at 300 K, it had the wrong sign in four, and missed the measured coefficients by 9 to 177 μV/K. In later tests with the DFT code on ScAs and WSi₂, whose bands overlap by over 1 eV, it had the right signs, and missed their small coefficients by up to 7 μV/K. In our tests on 18 doped crystals with gaps under 1 eV in r²SCAN, it missed 76 measured coefficients by 24 μV/K in the median, and nine in ten by under 100. Our checks add no k-points between the lines that a note describes, so a value can occasionally be off by several times what they show, above all where many bands cross near an edge, as in a supercell."}, "notes": ["The undoped values hang on the gap, and the coefficient above all on the assumption that electrons and holes have the same relaxation time.", "Each mass is that of one parabolic band with as many electrons and the same conductivity or Seebeck coefficient. Those are of the electrons alone, and count the undoped crystal's own among them.", "While one sign of carrier conducts, the coefficient depends on how the relaxation time changes with energy, and not on its length. The second set of values has scattering in proportion to the density of states, which in doped crystals missed measurements by more, nearly always falling short, and sometimes had the wrong sign.", "Doping only moves the Fermi level in the static crystal's bands, which is crude at 10²¹ per cm³. Phonon drag and polarons are left out, and whether the crystal can be so doped or so heated isn't calculated.", "The remaining notes are on the crystal's structure and ground state.", "Without spin–orbit coupling, the gap in r²SCAN+rVV10 of a compound of Pb, Bi or Po can be far wider than the real one, as it is in PbTe and Bi₂Te₃.", "With spin–orbit coupling a gap in r²SCAN+rVV10 is usually too narrow, so it needn't be nearer the real one than the gap without."], "caution": "Some of these results are doubtful; see the notes after them.", "values": {"net_doping_per_cm3": [1e+18, 1e+19, 1e+20, 1e+21], "seebeck_coefficient_microvolt_per_K": {"300 K": [55, -74, -60, null], "600 K": [55, 16, -95, null], "900 K": [41, 23, -93, null]}, "seebeck_coefficient_with_scattering_by_density_of_states_microvolt_per_K": {"300 K": [94, 28, -54, null], "600 K": [52, 34, -74, null], "900 K": [24, 15, -63, null]}, "seebeck_coefficient_by_axis_microvolt_per_K": {"a": {"300 K": [53, -76, -60, null], "600 K": [54, 15, -95, null], "900 K": [40, 22, -93, null]}, "c": {"300 K": [177, 244, 484, null], "600 K": [140, 161, 169, null], "900 K": [134, 139, null, null]}}, "conductivity_over_relaxation_time_1e18_per_ohm_m_s": {"300 K": [0.76, 0.79, 4.4, null], "600 K": [2.2, 2.1, 4.4, null], "900 K": [3.6, 3.6, 4.9, null]}, "conductivity_over_relaxation_time_by_axis_1e18_per_ohm_m_s": {"a": {"300 K": [1.1, 1.2, 6.6, null], "600 K": [3.2, 3.1, 6.6, null], "900 K": [5.4, 5.3, 7.4, null]}, "c": {"300 K": [0.035, 0.017, 0.00021, null], "600 K": [0.054, 0.044, 0.0065, null], "900 K": [0.06, 0.055, 0.024, null]}}, "undoped_seebeck_coefficient_microvolt_per_K": {"300 K": 70, "600 K": 58, "900 K": 43}, "undoped_seebeck_coefficient_with_scattering_by_density_of_states_microvolt_per_K": {"300 K": 97, "600 K": 54, "900 K": 25}, "undoped_seebeck_coefficient_by_axis_microvolt_per_K": {"a": {"300 K": 68, "600 K": 58, "900 K": 42}, "c": {"300 K": 169, "600 K": 138, "900 K": 134}}, "undoped_conductivity_over_relaxation_time_1e18_per_ohm_m_s": {"300 K": 0.78, "600 K": 2.2, "900 K": 3.6}, "undoped_conductivity_over_relaxation_time_by_axis_1e18_per_ohm_m_s": {"a": {"300 K": 1.1, "600 K": 3.2, "900 K": 5.4}, "c": {"300 K": 0.038, "600 K": 0.055, "900 K": 0.061}}, "undoped_carriers_of_each_sign_per_cm3": {"300 K": 4.7e+18, "600 K": 1.6e+19, "900 K": 3.2e+19}, "fermi_level_above_the_conduction_band_bottom_eV": {"300 K": [-0.03, -0.01, 0.11, null], "600 K": [-0.04, -0.02, 0.11, null], "900 K": [-0.04, -0.03, 0.1, null]}, "conductivity_mass_in_electron_masses": {"300 K": [0.6, 0.6, 0.64, null], "600 K": [0.63, 0.63, 0.66, null], "900 K": [0.66, 0.66, 0.68, null]}, "seebeck_mass_in_electron_masses": {"300 K": [0.63, 0.61, 0.44, null], "600 K": [0.5, 0.49, 0.43, null], "900 K": [0.45, 0.45, 0.42, null]}, "highest_power_factor_over_relaxation_time_1e10_W_per_m_K2_s": {"300 K": 2.3, "600 K": 4.0, "900 K": 8.5}, "doping_at_that_power_factor_per_cm3": {"300 K": 4e+19, "600 K": 1e+20, "900 K": 6e+20}, "seebeck_coefficient_at_that_power_factor_microvolt_per_K": {"300 K": -112, "600 K": -91, "900 K": -61}, "with_a_coefficient_of_at_least_100_microvolt_per_K": {"highest_power_factor_over_relaxation_time_1e10_W_per_m_K2_s": {"600 K": 3.6}, "doping_at_that_power_factor_per_cm3": {"600 K": 8e+19}, "seebeck_coefficient_at_that_power_factor_microvolt_per_K": {"600 K": -100}}, "gap_of_these_bands_eV": 0.03}, "structure": {"cell": {"a": 5.23, "c": 38.302}, "sites": [["Ba", "4c", 0, 0.5, 0], ["Ba", "4d", 0, 0.5, 0.25], ["Ba", "4e", 0, 0, 0.0836], ["Ba", "4e", 0, 0, 0.3404], ["Bi", "4e", 0, 0, 0.1787], ["Bi", "4e", 0, 0, 0.4329], ["O", "2a", 0, 0, 0], ["F", "4e", 0, 0, 0.2714]], "relaxed_in": "r²SCAN+rVV10", "starting_structure": "a calculated one, made by putting other elements into a structure from the Materials Project or the Crystallography Open Database and relaxing it with the learned potential PET-OMat"}, "ground_state": {"method": "r²SCAN+rVV10", "program": "dft", "energy_above_hull_meV_per_atom": 7, "magnetic_order": "none"}, "notes_on_the_results": {"notes": ["The undoped crystal's own electrons and holes change the coefficient by 10 μV/K or more up to 10¹⁹ per cm³ at 300 K, up to 10²⁰ at 600 K and up to 10²⁰ at 900 K, and the second set's often at heavier doping and lower temperature too. Those values, of which some even have their sign reversed, hang on the gap, and on giving electrons and holes the same relaxation time. r²SCAN usually makes a gap too narrow. HSE06 gives these bands a gap of 0.38 eV.", "The bands have a gap of 0.03 eV, against a gap of 0.55 eV without spin–orbit coupling. A narrow gap or an overlap can change much with the method, and these results with it.", "The sums count the calculated bands' states within 1.2 eV of the band edges, with BoltzTraP2's limit on the Fermi function's argument (fd._FD_XMAX) set to 60. For the second set, our script finds the mean squared velocity at each energy in bins of 0.005 meV, on up to eight randomly shifted k-meshes.", "BoltzTraP2 interpolated the bands from 207 k-points that symmetry leaves distinct, and misses further points near the edges by about 1 meV. The crystal's lattice planes lie up to 19.2 Å apart, so each k-point near a band edge was put on a line of 16 across the zone, at right angles to those planes. As a check, the sums were repeated with lines of half as many, and with a Fourier series that is smoother from one line to the next, and on a coarser mesh of the interpolated bands, each time with other random shifts. That changes the given tables of Seebeck coefficients and conductivities by 4% or less, with a coefficient's size taken as at least 86 μV/K and at most 500. Any that it changes by over 5%, or doesn't give, is null, as is an axis's coefficient wherever its conductivity is. So is any mass or power factor that rests on one, or itself changes by over 10%, or whose best doping isn't settled.", "A Seebeck coefficient is also null where the Fermi level would lie over 0.5 eV beyond the gap, which wasn't calculated.", "The values without an axis are for grains of all orientations side by side. It can conduct under 5% as well along c as it does at best, so the coefficient there is of little use, and a few carriers of the other sign can set it.", "The highest power factor is sought among the dopings of 10¹⁷ to 10²¹ per cm³ that give the coefficient the carriers' own sign, and leave the Fermi level within 0.5 eV of the gap. At 900 K it is still rising at one of those limits. At 600 and 900 K its coefficient is under 100 μV/K in size, so the carriers' own conduction of heat would leave a poor thermoelectric."]}, "run_times": {"this_property": ["r²SCAN single point, 2 runs (15 atoms): 17 s (25 k-points) and 17 s (81 k-points) on 4 vCPUs (AMD EPYC).", "r²SCAN single point with band energies (15 atoms, 49 k-points, bands at 33 k-points): 11 s on 16 vCPUs (AMD EPYC).", "r²SCAN single point with band energies, 5 runs (15 atoms, 49 k-points): from 14 s (bands at 7 k-points) to 17 s (bands at 6 k-points) on 4 vCPUs (AMD EPYC), summing to 73 s.", "r²SCAN+SOC single point with band energies, 4 runs (15 atoms, 49 k-points): from 18 s (bands at 23 k-points) to 28 s (bands at 15 k-points) on 16 vCPUs, summing to 87 s.", "r²SCAN+SOC single point with band energies (15 atoms, 49 k-points, bands at 151 k-points): 3.5 min on 16 vCPUs (Intel Xeon).", "BoltzTraP2, band interpolation and Boltzmann transport, 4 runs (15 atoms, 13 bands): from 26 s (118 irreducible k-points) to 57 s (207 irreducible k-points) on 4 vCPUs (Intel Xeon), summing to 2.7 min.", "Together these used 1.7 vCPU-hours."]}}